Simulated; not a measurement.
{"formula": "ZrInBi2", "space_group": "P4/mmm", "property": "plasma frequency and Fermi velocity", "method": {"name": "r²SCAN+rVV10", "program": "The DFT code and BoltzTraP2 26.3.1", "known_error": "In our tests on 28 metals, its plasma frequencies missed the measured ones by 13% in the median and were mostly too high, most of all in the magnets Fe and FeSn, at 1.7 and 2.6 times the measured."}, "notes": ["BoltzTraP2 interpolated the bands from 192 irreducible k-points. The sums over the Fermi surface are at 300 K, without spin–orbit coupling. The plasma frequency is Drude's, unscreened. All electrons are taken to have one mean free path λ, which isn't calculated. Correlations that make electrons heavier are left out."], "structure": {"cell": {"a": 3.997, "c": 6.525}, "sites": [["Zr", "1a", 0, 0, 0], ["In", "1b", 0, 0, 0.5], ["Bi", "2h", 0.5, 0.5, 0.2346]], "relaxed_in": "r²SCAN+rVV10", "starting_structure": "a calculated one from the Alexandria database"}, "values": {"plasma_frequency_eV": 6.19, "rms_fermi_velocity_1e5_m_per_s": 9.57, "resistivity_times_mean_free_path_1e-16_ohm_m2": 12.9, "lowest_plasma_frequency_eV": 5.36, "highest_plasma_frequency_eV": 7.59, "resistivity_times_mean_free_path_along_best_axis_1e-16_ohm_m2": 8.62, "resistivity_times_mean_free_path_along_worst_axis_1e-16_ohm_m2": 17.3}, "ground_state": {"method": "r²SCAN+rVV10", "program": "dft", "energy_above_hull_meV_per_atom": 97, "magnetic_order": "none"}, "notes_on_the_results": {"notes": ["The plasma frequency is 5.36 eV in the ab plane and 7.59 along c, with a root mean square of 6.19. On their own k-mesh, these sums have 0.42 states per eV and atom at the Fermi level.", "The resistivity times λ is 17.3 × 10⁻¹⁶ Ω m² in the ab plane and 8.62 along c, with a harmonic mean of 12.9."]}, "run_times": {"this_property": ["r²SCAN+rVV10 single point with band energies, 3 runs (4 atoms, 392 k-points): from 8 s (bands at 75 k-points) to 16 s (bands at 320 k-points) on 4 vCPUs (AMD EPYC), summing to 36 s.", "BoltzTraP2, band interpolation and Boltzmann transport, 2 runs (4 atoms, 3 bands): 8 s (75 irreducible k-points) and 8 s (192 irreducible k-points) on 4 vCPUs (Intel Xeon).", "Together these used 3.5 vCPU-minutes."]}}